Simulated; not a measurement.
{"formula": "Y2PdAu", "space_group": "P4/mmm", "property": "relaxed structure and formation energy", "method": {"name": "r²SCAN", "program": "our DFT code", "known_error": "On alloys and other crystals with few anions or none in our tests, it missed measured formation enthalpies by 0.05 eV per atom and volumes by 1.5% on average. Its competing phases and elements may have used any of our builds. Put on one zero, their energies agreed within 0.13 meV per atom in nine of ten, but about one magnetic run in fifty ended in another state."}, "notes": ["A learned potential took the relaxation's first steps, and DFT finished it. No distortion of lower symmetry was looked for, except any that an order of spins or orbitals brings, so the crystal may be unstable against one.", "The values with spin–orbit coupling rest on a further run, with no atom moved. All the others leave it out. In our tests on six compounds, our DFT code and VASP differed by 0.01 eV per atom on average in the coupling's effect on the formation energy.", "The hull is built from a list of measured and predicted phases of these elements, in the same method. Most of those were relaxed by a learned potential and then loosely by DFT, which in a few left the potential's cell as it was.", "In our tests the cohesive energies of 22 transition metals missed by 0.4 eV per atom on average, and a compound carries its elements' errors in proportion.", "The states at the Fermi level are averaged over about 0.1 eV.", "The formation energy is relative to hcp Y (ferromagnetic in r²SCAN, unlike the real metal; the moments lower that metal by about 40 meV per Y atom), fcc Pd (ferromagnetic in r²SCAN, unlike the real metal; the moments lower that metal by about 10 meV per Pd atom) and fcc Au."], "values": {"formation_energy_eV_per_atom": -0.895, "energy_above_hull_meV_per_atom": 47, "cohesive_energy_eV_per_atom": 4.84, "band_gap_eV": 0.0, "states_at_fermi_level_per_eV_per_atom": 0.67, "unenhanced_sommerfeld_coefficient_mJ_per_K2_per_mol_of_atoms": 1.59, "density_g_per_cm3": 8.98, "volume_Å3_per_atom": 22.25, "magnetic_order": "none", "formation_energy_with_spin_orbit_eV_per_atom": -0.908, "band_gap_with_spin_orbit_eV": 0.0, "states_at_fermi_level_with_spin_orbit_per_eV_per_atom": 0.68, "dimensions_of_bonding": 3, "is_polar": false, "nearest_neighbours_Å": {"Y–Pd": 3.05, "Y–Au": 3.09}, "neighbours": {"Y": "4 Pd at 3.05 Å, 4 Au at 3.09 Å and 6 Y (1 at 3.46, 4 at 3.54 and 1 at 3.62 Å)", "Pd": "8 Y at 3.05 Å, 2 Au at 3.54 Å and 4 Pd at 3.54 Å", "Au": "8 Y at 3.09 Å, 2 Pd at 3.54 Å and 4 Au at 3.54 Å"}, "lowest_mixture_of_other_formulas": [{"formula": "Y3Pd2Au", "space_group": "P2_1/m", "share_of_atoms": 0.6, "formation_energy_eV_per_atom": -0.936, "structure_is_by_analogy": true}, {"formula": "Y4PdAu3", "space_group": "Pmm2", "share_of_atoms": 0.4, "formation_energy_eV_per_atom": -0.951, "structure_is_from": "Alexandria"}], "energy_above_that_mixture_meV_per_atom": 46}, "structure": {"cell": {"a": 3.545, "c": 7.083}, "sites": [["Y", "2g", 0, 0, 0.2444], ["Pd", "1c", 0.5, 0.5, 0], ["Au", "1d", 0.5, 0.5, 0.5]], "relaxed_in": "r²SCAN", "before_relaxation": {"source": "a calculated one from the Alexandria database", "space_group": "P4/mmm", "cell": {"a": 3.55, "c": 7.194}, "sites": [["Y", "2g", 0, 0, 0.2455], ["Pd", "1c", 0.5, 0.5, 0], ["Au", "1d", 0.5, 0.5, 0.5]]}}, "notes_on_the_results": {"notes": ["The crystal lies 47 meV per atom above another structure of this formula, one from Alexandria in space group P2_1/m. That structure has a formation energy of −0.942 eV per atom and 23.2 Å³ per atom, and is listed with 8 atoms in its primitive cell. On its own mesh of k-points, that structure's gap is zero in r²SCAN.", "No lower state came from starting with parallel or opposed spins."]}, "run_times": {"relaxation_and_ground_state": ["The learned potential PET-MAD, first guess at the structure, which DFT may not use (4 atoms): 9 s on 4 vCPUs (AMD EPYC).", "Our DFT code, r²SCAN single point, 12 runs: from 6 s (4 atoms, 384 k-points, light settings) to 20 s (8 atoms, 196 k-points, spin-polarised, light settings) on 4 vCPUs (Intel Xeon), summing to 2.4 min.", "Our DFT code, r²SCAN relaxation (4 atoms, 432 k-points, 6 steps): 13 s on 4 vCPUs (Intel Xeon).", "Our DFT code, r²SCAN relaxation (4 atoms, 2,366 k-points, 6 steps): 16 s on 16 vCPUs (Intel Xeon).", "Our DFT code, r²SCAN single point with band energies (4 atoms, 486 k-points, bands at 242 k-points): 23 s on 4 vCPUs (Intel Xeon).", "Our DFT code, r²SCAN single point with density of states (4 atoms, 1,600 k-points): 18 s on 4 vCPUs (Intel Xeon).", "Our DFT code, r²SCAN+SOC single point with density of states (4 atoms, 1,600 k-points): 26 s on 16 vCPUs (Intel Xeon).", "Together these used 25 vCPU-minutes."]}}